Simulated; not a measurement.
{"formula": "PdSb2S4", "space_group": "P2_1/c", "property": "band gap under pressure", "method": {"name": "r²SCAN+rVV10, from cells of slightly less and more volume with the shape and atoms relaxed, at 0 K", "program": "dft", "known_error": "In our tests of r²SCAN on nine mostly stiff crystals without moments, the gap's dE/d ln V was on average 1.0 eV from the measured one and its dE/dP 7 meV per GPa, though a soft crystal's error per GPa can be many times that."}, "notes": ["Its molecules, chains or layers are only weakly bound to one another, so the modulus, and any slope per GPa, is rough.", "The slopes leave out spin–orbit coupling, which can change them.", "The remaining notes are on the crystal's structure and ground state.", "Without spin–orbit coupling, a narrow gap in r²SCAN+rVV10 of a compound of Sb, Te, Hg or Tl can be too wide as well as too narrow."], "values": {"gap_slope_with_pressure_meV_per_GPa": -105, "gap_slope_with_log_volume_eV": 2.97, "least_direct_gap_slope_with_log_volume_eV": 3.84, "hydrostatic_bulk_modulus_GPa": 28.4}, "structure": {"cell": {"a": 4.37, "b": 11.988, "c": 6.247, "beta": 97.14}, "sites": [["Pd", "2a", 0, 0, 0], ["Sb", "4e", 0.1462, 0.1499, 0.518], ["S", "4e", 0.1664, 0.6662, 0.6746], ["S", "4e", 0.2692, 0.5474, 0.2133]], "relaxed_in": "r²SCAN+rVV10", "starting_structure": "a guess, made by putting other elements into another crystal's structure, and relaxing or resizing it with learned potentials"}, "ground_state": {"method": "r²SCAN+rVV10", "program": "dft", "energy_above_hull_meV_per_atom": 0, "band_gap_eV": 0.79, "band_gap_with_spin_orbit_eV": 0.79, "magnetic_order": "none"}, "notes_on_the_results": {"notes": ["With 2% less and more volume (steps of 0.02 in ln V), and the shape and atoms relaxed, the pressure changes by +0.62 and −0.52 GPa, which is a bulk modulus of 28.4 GPa. Each 1% of volume changes a by 0.82%, b by 0.15% and c by 0.03%, and the angles too.", "The r²SCAN+rVV10 gap changes by −60 meV when squeezed and by +59 meV when stretched, so dE/d ln V is 2.97 eV and dE/dP is −104.8 meV per GPa.", "The least direct gap changes by −79 meV when squeezed and by +74 meV when stretched, so its dE/d ln V is 3.84 eV and its dE/dP is −135.2 meV per GPa.", "The remaining notes are on the crystal's structure and ground state.", "The crystal's relaxation began in space group P-1 with 14 atoms in the primitive cell, and ended within 0.03 Å of the higher symmetry of space group P2_1/c."]}, "run_times": {"this_property": ["r²SCAN+rVV10 relaxation in a fixed cell, 9 runs (14 atoms, 120 k-points): from 17 s (1 step) to 38 s (6 steps) on 16 vCPUs (AMD EPYC), summing to 4.3 min.", "r²SCAN+rVV10 single point with band energies, 3 runs (14 atoms): from 8 s (72 k-points, bands at 39 k-points) to 13 s (80 k-points, bands at 39 k-points) on 16 vCPUs (AMD EPYC), summing to 31 s.", "Together these used 77 vCPU-minutes."]}}